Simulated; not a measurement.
{"formula": "ZrO2", "space_group": "P4_2/nmc", "property": "a dopant's or impurity's charge states, levels and formation energy", "of": {"defect": "interstitial H"}, "series": ["Guests between the atoms in ZrO2 (P4_2/nmc)", "H between the atoms in different crystals"], "results": {"r²SCAN": {"method": {"name": "r²SCAN supercell at one k-point, searched from several starting structures in PBEsol, with more supplied afterwards, corrected for its size, and set against HSE06's band edges, with the energies of the states that are stable or nearly so from a larger supercell of 144 atoms", "program": "VASP 6.6.1 for the supercells and the alignment of the band edges, and our DFT code for the host's permittivities, gap in HSE06 and competing phases, with our own scripts for the search, the relaxations and the size correction", "known_error": "As it's run here, 10 levels of interstitial hydrogen were 0.07 eV from measured ones on average, or 25% of their mean depth, and mostly too deep. The tests of the method as it's run here weren't blind: the calculation, and our rules for which values count, were refined after results on those cases had been seen, though nothing was fitted to them. With earlier builds and no larger supercell, a blind test passed our mark on hydrogen in eight semiconductors, whose depths were 0.07 eV from measured ones on average (17% of the mean depth). In wide gaps hydrogen came out deep where a shallow state is also seen. Formation energies were checked only for 8 interstitial 3d metals in Si, and were 0.43 eV (16%) from measured ones on average, and mostly too low.", "formation_energies": "They are VASP's, all lowered by 0.04 eV, which is our DFT code's difference from it on single points at a charge of +1, each with its own elements. That is because VASP's PAW files here are lighter."}, "values": {"host_band_gap_in_HSE06_eV": 5.71, "stable_charges": [1, -1], "further_charges_may_be_stable": true, "transition_levels": [{"charges": "+1/-1", "above_valence_band_eV": 4.0, "below_conduction_band_eV": 1.71}], "formation_energy_with_fermi_level_at_valence_band_top_eV": {"+1": -1.67, "-1": 6.33}, "formation_energy_with_fermi_level_in_mid_gap_eV": 1.19, "growth_for_these_energies": {"favours_the_defect": "most", "chemical_potentials_from_elements_at_0_K_eV": {"H": -0.71}, "in_equilibrium_with": ["H₂ gas at 1000 K and 1 bar"]}}, "bader_charges": {"method": "Bader's partition of r²SCAN's density in our DFT code, on VASP's structures and spins, in units of e. They are usually much smaller than formal charges.", "by_the_cell's_charge": {"+1": {"guest": 0.58, "nearest_neighbours": [{"element": "O", "count": 1, "mean_charge": -1.31, "in_the_perfect_crystal": -1.35}]}, "−1": {"guest": -0.53, "nearest_neighbours": [{"element": "Zr", "count": 2, "mean_charge": 2.62, "in_the_perfect_crystal": 2.7}, {"element": "O", "count": 7, "mean_charge": -1.35, "in_the_perfect_crystal": -1.35}]}, "−3": {"guest": -0.58, "nearest_neighbours": [{"element": "Zr", "count": 3, "mean_charge": 2.34, "in_the_perfect_crystal": 2.7}, {"element": "O", "count": 4, "mean_charge": -1.34, "in_the_perfect_crystal": -1.35}]}}}, "second_code": {"method": "Our DFT code repeated the stable states in r²SCAN as single points on VASP's structures and spins, with its own PAW files and its own energies of the elements. It then searched each for a lower electronic state, with the spin free and the atoms held. The structures, the band edges, any change in a larger supercell and any hydrogen-like estimate are taken from the first calculation, so those aren't checked.", "levels_above_valence_band": {"(+1/−1)": {"VASP_eV": 4.0, "dft_eV": 4.01, "difference_as_percent_of_the_gap": 0.1}}, "formation_energy_from_the_elements_in_mid_gap": {"VASP_eV": 0.52, "dft_eV": 0.48, "difference_as_percent": -7.7}, "search_by_charge": {"+1": "It found no state more than 0.05 eV lower.", "−1": "It found no state more than 0.05 eV lower.", "−3": "It found no state more than 0.05 eV lower."}}}, "HSE06": {"method": {"name": "HSE06 supercell at one k-point, with the atoms relaxed from where r²SCAN left them after a search in PBEsol, and from the structures that were supplied afterwards, and corrected for its size, with r²SCAN's changes of energy in a larger supercell of 144 atoms", "program": "Our DFT code, after the semilocal runs in VASP 6.6.1, with our own scripts for the search, the relaxations and the size correction", "known_error": "As it's run here, 10 levels of interstitial hydrogen were 0.06 eV from measured ones on average, or 23% of their mean depth. The tests of the method as it's run here weren't blind: the calculation, and our rules for which values count, were refined after results on those cases had been seen, though nothing was fitted to them. With an earlier build of VASP, no larger supercell and the atoms held, a blind test passed our mark on hydrogen in eight semiconductors, whose depths were 0.09 eV from measured ones on average (20% of the mean depth). In wide gaps hydrogen came out deep where a shallow state is also seen."}, "values": {"host_band_gap_eV": 5.71, "stable_charges": [1, -1], "further_charges_may_be_stable": true, "transition_levels": [{"charges": "+1/-1", "above_valence_band_eV": 4.09, "below_conduction_band_eV": 1.62}]}}, "DD-RSH-CAM": {"method": {"name": "DD-RSH-CAM supercell at one k-point, with the atoms relaxed from where r²SCAN left them after a search in PBEsol, and from the structures that were supplied afterwards, and corrected for its size, with r²SCAN's changes of energy in a larger supercell of 144 atoms", "program": "Our DFT code, after the semilocal runs in VASP 6.6.1, with our own scripts for the search, the relaxations and the size correction", "known_error": "As it's run here, 10 levels of interstitial hydrogen were 0.18 eV from measured ones on average, or 67% of their mean depth, and mostly too deep. We count that as a miss. The tests of the method as it's run here weren't blind: the calculation, and our rules for which values count, were refined after results on those cases had been seen, though nothing was fitted to them. With an earlier build of VASP, no larger supercell and the atoms held, a blind test passed our mark on hydrogen in eight semiconductors, whose depths were 0.13 eV from measured ones on average (29% of the mean depth). In wide gaps hydrogen came out deep where a shallow state is also seen."}, "values": {"host_band_gap_eV": 6.64, "stable_charges": [1, -1], "further_charges_may_be_stable": true, "transition_levels": [{"charges": "+1/-1", "above_valence_band_eV": 4.74, "below_conduction_band_eV": 1.9}]}}}, "agreement": "The functionals r²SCAN, HSE06 and DD-RSH-CAM agree that this defect can turn positive (a donor level) or negative (an acceptor level), and that it is stable at a charge of +1 and −1. A level counts here however deep it is, and needn't dope the crystal. Further charges may be stable in each. The one level that can be compared is (+1/−1): r²SCAN, HSE06 and DD-RSH-CAM put it 70%, 72% and 71% of the way up their gaps, and differ by 2% of the gap. These results aren't independent: they share the structures that were supplied, the hybrids otherwise start from r²SCAN's structures and spins, or from each other's, and try no other charge, and r²SCAN takes HSE06's band edges.", "formation_energy_from_the_elements_in_mid_gap": {"about": "The guest comes from its element at 0 K, and any atom that it replaces returns to its own, so no compound limits their chemical potentials. The Fermi level is in the middle of HSE06's gap, and each method has its own lowest charge there. The elements have r²SCAN's structures and magnetic orders in each method, but for weak moments and moves worth under 0.05 eV, and any change that r²SCAN found in a larger supercell is added in each. Unless it's noted otherwise, the r²SCAN and rev-vdW-DF2 values are VASP's, shifted by our DFT code's difference from it on single points in r²SCAN. The HSE06 value comes from the same code and supercells as its levels, with no dispersion forces. The rev-vdW-DF2 value comes from single points in VASP on r²SCAN's structures and spins, at each charge within 0.5 eV of the lowest in r²SCAN. HSE06's and rev-vdW-DF2's formation energies haven't been checked against measurements.", "r²SCAN": {"program": "VASP, shifted towards our DFT code", "charge": 1, "energy_eV": 0.48}, "HSE06": {"program": "our DFT code", "charge": 1, "energy_eV": 0.32, "by_charge_with_fermi_level_at_valence_band_top_eV": {"+1": -2.54, "−1": 5.63}}, "rev-vdW-DF2": {"program": "VASP, shifted towards our DFT code", "charge": 1, "energy_eV": 0.6}, "agreement": {"on_the_sign": "they agree", "spread_eV": 0.28, "spread_as_percent_of_the_mean_size": 60}}, "explaining_quantities": {"about": "These are for the first supercell, and the charges that came out stable, except those whose energy is only an estimate. Each functional relaxes from the last one's structure, and stops once it's predicted to gain under 8 meV more (16 in r²SCAN, after its first step), so distances may be a few hundredths of an Å off its own minimum, or still the last one's. One k-point can split bonds that should be equal, by as much as 6% for a soft centre in a narrow gap, and so a splitting of that size doesn't show a real distortion. A guest's move off its site may be false too. Orbitals are Kohn–Sham ones at the supercell's one k-point, which misses the band edges, and count from that functional's own valence-band top with no correction for the cell's charge, so they aren't transition levels. The nearest atoms needn't all be bonded.", "host_band_edges_on_r²SCAN's_structure_with_the_mean_potentials_aligned": {"r²SCAN": {"valence_band_top_eV": 0.0, "conduction_band_bottom_eV": 4.59}, "HSE06": {"valence_band_top_eV": -0.72, "conduction_band_bottom_eV": 4.99}}, "host_static_permittivity_in_r²SCAN_principal_values": [18.0, 76.2, 76.2], "r²SCAN": {"moments_and_shares": "within VASP's atomic spheres", "by_charge": {"+1": {"nearest_atoms_Å": {"O": [1.03, 1.44], "Zr": [2.18, 2.19]}, "largest_move_of_a_host_atom_Å": 0.4, "the_cell's_moment_μB": 0, "highest_filled_orbital": {"eV": -0.07, "percent_on_the_guest": 0}, "lowest_empty_orbital": {"eV": 4.75, "percent_on_the_guest": 0}}, "-1": {"no_atom_moved_in_this_functional": true, "nearest_atoms_Å": {"Zr": [2.07, 2.11], "O": [2.16, 2.22, 2.31, 2.34, 2.34, 2.35, 2.47]}, "largest_move_of_a_host_atom_Å": 0.45, "the_cell's_moment_μB": 0, "highest_filled_orbital": {"eV": 1.07, "percent_on_the_guest": 26}, "lowest_empty_orbital": {"eV": 4.71, "percent_on_the_guest": 0}}, "-3": {"is_settled": false, "no_atom_moved_in_this_functional": true, "nearest_atoms_Å": {"Zr": [1.98, 2.11, 2.14], "O": [2.18, 2.23, 2.29, 2.35]}, "largest_move_of_a_host_atom_Å": 1.23, "the_cell's_moment_μB": 0, "highest_filled_orbital": {"eV": 3.53, "percent_on_the_guest": 0}, "lowest_empty_orbital": {"eV": 4.77, "percent_on_the_guest": 0}}}}, "HSE06": {"moments_and_shares": "Hirshfeld's and Voronoi's, in our DFT code", "by_charge": {"+1": {"nearest_atoms_Å": {"O": [1.0, 1.46], "Zr": [2.2, 2.2]}, "largest_move_of_a_host_atom_Å": 0.41, "the_cell's_moment_μB": 0, "highest_filled_orbital": {"eV": -0.07, "percent_on_the_guest": 0}, "lowest_empty_orbital": {"eV": 5.9, "percent_on_the_guest": 0}}, "-1": {"nearest_atoms_Å": {"Zr": [2.06, 2.1], "O": [2.15, 2.21, 2.31, 2.34, 2.35, 2.35, 2.48]}, "largest_move_of_a_host_atom_Å": 0.47, "the_cell's_moment_μB": 0, "highest_filled_orbital": {"eV": 1.22, "percent_on_the_guest": 42}, "lowest_empty_orbital": {"eV": 5.85, "percent_on_the_guest": 0}}, "-3": {"is_settled": false, "nearest_atoms_Å": {"Zr": [1.98, 2.1, 2.14], "O": [2.18, 2.23, 2.28, 2.35]}, "largest_move_of_a_host_atom_Å": 1.21, "the_cell's_moment_μB": 0, "highest_filled_orbital": {"eV": 3.96, "percent_on_the_guest": 4}, "lowest_empty_orbital": {"eV": 5.9, "percent_on_the_guest": 1}}}}, "DD-RSH-CAM": {"moments_and_shares": "Hirshfeld's and Voronoi's, in our DFT code", "by_charge": {"+1": {"nearest_atoms_Å": {"O": [0.99, 1.48], "Zr": [2.2, 2.21]}, "largest_move_of_a_host_atom_Å": 0.41, "the_cell's_moment_μB": 0, "highest_filled_orbital": {"eV": -0.07, "percent_on_the_guest": 0}, "lowest_empty_orbital": {"eV": 6.84, "percent_on_the_guest": 0}}, "-1": {"nearest_atoms_Å": {"Zr": [2.06, 2.11], "O": [2.15, 2.22, 2.32, 2.35, 2.35, 2.35, 2.47]}, "largest_move_of_a_host_atom_Å": 0.49, "the_cell's_moment_μB": 0, "highest_filled_orbital": {"eV": 1.41, "percent_on_the_guest": 45}, "lowest_empty_orbital": {"eV": 6.79, "percent_on_the_guest": 0}}, "-3": {"is_settled": false, "nearest_atoms_Å": {"Zr": [1.97, 2.09, 2.16], "O": [2.19, 2.23, 2.29, 2.35]}, "largest_move_of_a_host_atom_Å": 1.19, "the_cell's_moment_μB": 0, "highest_filled_orbital": {"eV": 4.29, "percent_on_the_guest": 4}, "lowest_empty_orbital": {"eV": 6.81, "percent_on_the_guest": 1}}}}}, "structure": {"host": {"relaxed_in": "r²SCAN", "relaxed_by": "our DFT code", "origin_choice": 2, "cell": {"a": 3.601, "c": 5.227}, "sites": [["Zr", "2a", 0.75, 0.25, 0.75], ["O", "4d", 0.25, 0.25, 0.0532]], "starting_structure": "a calculated one from the Materials Project"}, "defect_in_r²SCAN": {"supercell_vectors_Å": [[3.601, 7.202, -5.227], [3.601, 7.202, 5.227], [7.202, -3.601, -5.227]], "the_16_nearest_atoms_from_the_guest_by_charge_Å": {"+1": [["O", 0.02, -0.06, 1.03], ["O", 0.0, 0.01, -1.44], ["Zr", 2.0, -0.07, -0.85], ["Zr", -2.01, -0.07, -0.86], ["O", 1.8, 1.72, 0.27], ["O", -1.81, 1.71, 0.26], ["O", -1.77, -1.85, 0.26], ["O", 1.81, -1.86, 0.24], ["Zr", 0.04, 1.83, 1.91], ["Zr", -0.04, -1.96, 1.88], ["O", 1.83, 1.67, -2.35], ["O", -1.85, 1.68, -2.37], ["O", -1.81, -1.76, -2.37], ["O", 1.82, -1.77, -2.38], ["O", 0.0, -0.03, 3.53], ["O", 0.0, 3.54, 0.77]], "-1": [["Zr", -1.56, 1.36, -0.02], ["Zr", 1.7, 1.24, -0.14], ["O", 0.12, 1.89, 1.03], ["O", 0.04, 1.44, -1.69], ["O", -1.96, -0.32, -1.18], ["O", 1.94, -0.5, -1.21], ["O", 1.77, -0.35, 1.49], ["O", -1.77, -0.28, 1.51], ["O", -0.07, -2.23, 1.05], ["Zr", 0.0, -0.41, 2.61], ["O", -0.04, -2.13, -1.58], ["Zr", 0.01, -0.39, -2.73], ["Zr", -1.83, -2.08, -0.09], ["Zr", 1.69, -2.19, 0.0], ["O", 1.82, 3.2, -0.99], ["O", -1.82, 3.19, -1.09]], "-3, not settled": [["Zr", -0.37, -0.1, 1.94], ["Zr", 1.1, -1.74, -0.42], ["Zr", 1.14, 1.76, -0.43], ["O", 1.69, 0.02, -1.38], ["O", -0.74, -2.03, 0.55], ["O", 1.3, 1.13, 1.51], ["O", -0.71, 2.19, 0.48], ["O", -2.35, 0.05, 0.97], ["O", -0.53, 1.68, -2.06], ["O", -0.48, -1.76, -2.08], ["O", -2.38, -0.08, -1.63], ["Zr", -2.4, 1.7, -0.57], ["Zr", -2.45, -1.82, -0.53], ["Zr", -0.71, -0.05, -3.2], ["O", 3.0, -1.68, 0.49], ["Zr", 2.86, -0.1, 2.07]]}}}, "notes": {"on all the methods": ["Charges from +1 to −3 were calculated, in a supercell of 60 atoms whose images lie 9.6 Å apart. There, at one mean-value k-point, away from Γ, VASP relaxed 40 defect structures with PBEsol, and then, with r²SCAN, the best at each charge that the defect held. A relaxation stops, often at its first step in the second functional, once it is predicted to gain under 4 meV more in the first or 8 meV in the second (16 after its first step), and that gain is counted. One that runs out of steps may have up to 50 meV left. The size correction (after Kumagai and Oba) uses a static permittivity of 18 to 76 by axis. Of the structures in PBEsol, 24 began from random places, at charges of +1 and −1, and one of these came to no usable end. Where PBEsol left other forms near the best there, the lowest few were relaxed in r²SCAN too. Last, four in PBEsol began from the best structure of a nearby charge. That stage found no clearly lower state that is counted. Since the first supercell's size can decide between close structures, two more of them, at a charge of +1, were relaxed in r²SCAN in a larger one too. No clearly lower state came of that. After all that, two more structures were supplied, since other runs of ours suggested a lower state or a further stable charge. At −2 and −3 there were two that we had reached by relaxations, at this charge or others, from a starting structure with the guest in a host atom's place and that atom beside it. Each was relaxed in r²SCAN in the first supercell and, if it was sound there, in the larger one, which decides. At −2 and −3 it gave the only state that the defect holds by itself in r²SCAN. This study's search in PBEsol hadn't reached −2 and −3. Each form that we had reached so was also tried in PBEsol at any nearby charge where it seemed promising, and only the best were supplied.", "Only the nearest neighbours are listed, so longer bonds may be left out.", "Every value leaves out spin–orbit coupling, which in r²SCAN hardly changes the host's gap.", "The host was relaxed with its symmetry kept. On a coarser k-mesh that both codes took, VASP's gap with the supercell's PAW files differs from our DFT code's in HSE06 by +0.002 eV (+0.0%), and in DD-RSH-CAM by +0.007 eV (+0.1%).", "DD-RSH-CAM's share of exact exchange comes from the electronic permittivity in r²SCAN, and wasn't made self-consistent. Fitted to the screening in the random-phase approximation on r²SCAN's bands, its inverse range is 1.49 Å⁻¹.", "The search can still miss a lower structure. In 91 settled defects of a random sample, twelve further random starting structures at each charge that they held lowered the least energy at some Fermi level by over 0.1 eV in 11, in r²SCAN's first supercell. The median of those falls was 0.4 eV (17% of the gap), and the largest 1.9 eV. Counting unstable charges too, 27 of 424 states fell by over 0.1 eV. This record's values include no such further random structures.", "To scale any error here, 0.1 eV is 1.8% of this crystal's gap in HSE06. The tests and other runs of ours that the methods' notes cite mostly used earlier builds of the programs."], "on r²SCAN": ["Aligned by the mean electrostatic potential, HSE06's valence-band top lies 0.72 eV below r²SCAN's, and its conduction-band bottom 0.40 eV above r²SCAN's, whose gap is 4.59 eV with the supercell's settings. Unless it is said below, a deep level stays put while those edges move, so its depth changes by that edge's shift.", "With r²SCAN, VASP also relaxed the states that are stable or nearly so in a larger supercell, of 144 atoms whose images lie 12.7 Å apart, and corrected them likewise. That changed their energies by −0.01 eV at +1, −0.01 eV at 0, −0.02 eV at −1, −0.06 eV at −2 and −0.11 eV at −3. The results include those changes, while the structures and the relaxation that follows a capture are the first cell's. Any other charge takes the change of the nearest one that was repeated. Counting from the valence-band top, the first cell alone gave (+1/−1) at 4.01 eV; (−1/−3) at 5.42 eV. Not all of that is settled.", "The level (+1/−1) takes more than one electron at once (negative U), and there the charge 0 lies 1.20 eV higher.", "At a charge of +1, it has 1 O at 1.03 Å. At a charge of −1, it has 2 Zr at 2.07 to 2.11 Å and 7 O at 2.16 to 2.47 Å. At a charge of −3, it has 3 Zr at 1.98 to 2.14 Å and 4 O at 2.18 to 2.35 Å, and one O atom has moved 1.2 Å off its site.", "The following capture's numbers are only for information, and aren't settled, since the energy of one of its two charges isn't. At a charge of −3 the defect can capture a hole from the valence-band top, which frees 5.04 eV. The atoms then move, by 3.4 amu^½ Å in mass-weighted distance, and give 0.98 eV to phonons, so the emission peaks at 4.06 eV. Of that relaxation, 0.34 eV is the correction for the cell's size, mostly for the ions' polarisation beyond it. The motion and its forces are only those within the cell. By the forces that set off that motion, the phonons' mean energy is 51 meV, and so the Huang–Rhys factor is 19. That makes the band 0.53 eV wide at half its height in the cold, and 0.61 eV at 300 K. The two states' parabolas cross 4.2 eV up, which is the classical barrier to capture without light. Any error in HSE06's gap passes into these energies. This capture is at the level (−2/−3), 5.04 eV above the valence-band top and 0.66 eV below the conduction-band bottom. That isn't among the levels above, since the state at a charge of −2 misses being stable by 0.33 eV where it comes nearest. In that state, with one unpaired electron and 70% of the atoms' spin on two Zr, it has 3 Zr at 2.02 to 2.22 Å and 4 O at 2.21 to 2.30 Å, and one O atom has moved 0.8 Å off its site.", "The study stops at a charge of −3, though the defect may have room for more electrons. So a level may be missing, and the formation energy too high where the Fermi level is high.", "A charge more negative than −1 would be unusual for this defect, and isn't counted. Its last electrons may be trapped on the host's atoms beside it. Whether a charge more negative than −1 is stable isn't known, since that turns on an energy that this method can't give.", "These numbers aren't settled, and are only for information. With the Fermi level at the valence-band top, the formation energy came out at 12.03 eV at a charge of −2 and 17.08 eV at −3. Counted from the valence-band top, the runs put the level (−1/−3) at 5.37 eV.", "With the Fermi level at the valence-band top, the formation energy is 3.53 eV at a charge of 0. By these runs that charge is never stable.", "H₂ is taken as no richer than at 1000 K and 1 bar, and all else is at 0 K. With the Fermi level less than 1.67 eV above the valence-band top its energy is below zero, so it would form until it had pushed the Fermi level back.", "HSE06 often makes so wide a gap too narrow, by a few tenths of an eV or, in the widest, by over 2 eV, so levels may lie further from one edge or both than is given, and one just inside the true gap may be missed. The edges' error also passes into the formation energies of charged states, and of those with a shallow or localised carrier.", "The chemical potentials rest on energies at 0 K in r²SCAN, by our DFT code, of the elements, the host and any competing phases, each relaxed within its symmetry and searched for lower magnetic states in small cells. Those phases were picked from lists of known and predicted crystals by earlier calculations and learned potentials' estimates, so one may have been missed. Unmeasured cells that seem to be only the host with a little of the guest weren't counted.", "Between the charges −1 and −3 this H's Bader charge changes by only 0.05 e, so the carriers that make that difference probably lie mostly on the host's atoms."], "on HSE06": ["Our DFT code then relaxed the perfect cell and six of the defect's structures in HSE06, on the same lattice. The perfect cell's atoms moved by up to 0.02 Å, which gained 0.02 eV, and the defect's structures were given the same moves beforehand. The valence-band top and the gap of 5.71 eV are HSE06's by our DFT code for the crystal's own cell, whose atoms were relaxed likewise, but on a k-mesh and with its symmetry kept. That hardly changed the gap.", "The study in r²SCAN has these doubts. A charge more negative than −1 would be unusual for this defect, and isn't counted. Its last electrons may be trapped on the host's atoms beside it. Whether a charge more negative than −1 is stable isn't known, since that turns on an energy that this method can't give. The hybrid started only from what was supplied, and from that study's structures, so a level beside a charge of −3 isn't settled here either.", "At each structure's end our DFT code searched for a lower electronic state, with the net spin free. The atoms were held in that search, so it can miss a state that is lower only once they have moved. For the states that count it found none more than 0.03 eV lower.", "Last, this hybrid relaxed the defect straight from each supplied structure. At −2 and −3 that gave the state that counts, whose gain on relaxing is from there.", "With r²SCAN, VASP also relaxed the states that are stable or nearly so in a larger supercell, of 144 atoms whose images lie 12.7 Å apart, and corrected them likewise. That changed their energies by −0.01 eV at +1, −0.01 eV at 0, −0.02 eV at −1, −0.06 eV at −2 and −0.11 eV at −3. HSE06 wasn't run in that cell, and its energies at those charges are given the same changes. Any other charge takes the change of the nearest one that was repeated.", "As the Fermi level rises through the gap, the defect's charge seems to go from +1 to −1, then −3. (+1/−1) lies 4.09 eV above the valence-band top and 1.62 eV below the conduction-band bottom. It takes more than one electron at once (negative U), and there the charge 0 lies 1.42 eV higher. (−1/−3) isn't settled, and came out 5.39 eV above the valence-band top and 0.32 eV below the conduction-band bottom. It takes more than one electron at once (negative U), and there the charge −2 lies 0.32 eV higher.", "Counting from the valence-band top, the study from r²SCAN's energies, in the same gap, has (+1/−1) at 4.00 eV; (−1/−3) at 5.37 eV. Not all of that study's levels are settled.", "At a charge of +1, it has 1 O at 1.00 Å. At a charge of −1, it has 2 Zr at 2.06 to 2.10 Å and 7 O at 2.15 to 2.48 Å. At a charge of −3, it has 3 Zr at 1.98 to 2.14 Å and 4 O at 2.18 to 2.35 Å, and one O atom has moved 1.2 Å off its site.", "The defect's own relaxation in HSE06 gained 0.03 eV at +1, 0.01 eV at 0, 0.01 eV at −1, 0.02 eV at −2 and 0.02 eV at −3.", "From H₂ gas at 1000 K and 1 bar, whatever else that would form, H⁺ costs −1.83 eV with the Fermi level at the valence-band top.", "The following capture's numbers are only for information, and aren't settled, since one of its two states isn't counted as stable. At a charge of −3 the defect can capture a hole from the valence-band top, which frees 5.07 eV. The atoms then move, by 3.5 amu^½ Å in mass-weighted distance, and give 1.06 eV to phonons, so the emission peaks at 4.00 eV. Of that relaxation, 0.35 eV is the correction for the cell's size, mostly for the ions' polarisation beyond it. The motion and its forces are only those within the cell. By the forces that set off that motion, the phonons' mean energy is 52 meV, and so the Huang–Rhys factor is 20. That makes the band 0.56 eV wide at half its height in the cold, and 0.63 eV at 300 K. The two states' parabolas cross 3.8 eV up, which is the classical barrier to capture without light. Any error in HSE06's gap passes into these energies. This capture is at the level (−2/−3), 5.07 eV above the valence-band top and 0.64 eV below the conduction-band bottom. That isn't among the levels above, since the state at a charge of −2 misses being stable by 0.32 eV where it comes nearest. In that state, with one unpaired electron and 62% of the atoms' spin on two Zr, it has 3 Zr at 2.01 to 2.21 Å and 4 O at 2.21 to 2.31 Å, and one O atom has moved 0.8 Å off its site.", "The study stops at a charge of −3, though the defect may have room for more electrons. So a level may be missing where the Fermi level is high.", "HSE06 often makes so wide a gap too narrow, by a few tenths of an eV or, in the widest, by over 2 eV, so levels may lie further from one edge or both than is given, and one just inside the true gap may be missed."], "on DD-RSH-CAM": ["Our DFT code then relaxed the perfect cell and six of the defect's structures in DD-RSH-CAM, on the same lattice. The perfect cell's atoms moved by up to 0.03 Å, which gained 0.08 eV, and the defect's structures were given the same moves beforehand. The valence-band top and the gap of 6.64 eV are DD-RSH-CAM's by our DFT code for the crystal's own cell, whose atoms were relaxed likewise, but on a k-mesh and with its symmetry kept. That widened the gap by 0.03 eV. DD-RSH-CAM's share of exact exchange falls from 100% at short range to 20% at long range, which is the inverse of the crystal's electronic permittivity, and is half way between at 0.3 Å. Where a band edge is made of d levels whose shell isn't full, DD-RSH-CAM's gap can be far too wide: by 1 to 3 eV in the monoxides from MnO to NiO (Liu et al., 2020, J. Phys.: Condens. Matter 32, 015502). In our tests it is 0.7 eV too wide in TiO₂, whose shell is empty, and in LiCoO₂, whose cobalt has no moment, it is 6.5 eV where HSE06 gives 4.2.", "The study in r²SCAN has these doubts. A charge more negative than −1 would be unusual for this defect, and isn't counted. Its last electrons may be trapped on the host's atoms beside it. Whether a charge more negative than −1 is stable isn't known, since that turns on an energy that this method can't give. The hybrid started only from what was supplied, and from that study's structures, so a level beside a charge of −3 isn't settled here either.", "At each structure's end our DFT code searched for a lower electronic state, with the net spin free. The atoms were held in that search, so it can miss a state that is lower only once they have moved. For the states that count it found none more than 0.03 eV lower.", "Last, this hybrid relaxed the defect straight from each supplied structure. At −2 and −3 that gave the state that counts, whose gain on relaxing is from there.", "With r²SCAN, VASP also relaxed the states that are stable or nearly so in a larger supercell, of 144 atoms whose images lie 12.7 Å apart, and corrected them likewise. That changed their energies by −0.01 eV at +1, −0.01 eV at 0, −0.02 eV at −1, −0.06 eV at −2 and −0.11 eV at −3. DD-RSH-CAM wasn't run in that cell, and its energies at those charges are given the same changes. Any other charge takes the change of the nearest one that was repeated.", "As the Fermi level rises through the gap, the defect's charge seems to go from +1 to −1, then −3. (+1/−1) lies 4.74 eV above the valence-band top and 1.90 eV below the conduction-band bottom. It takes more than one electron at once (negative U), and there the charge 0 lies 1.51 eV higher. (−1/−3) isn't settled, and came out 5.99 eV above the valence-band top and 0.65 eV below the conduction-band bottom. It takes more than one electron at once (negative U), and there the charge −2 lies 0.29 eV higher.", "Counting from the valence-band top, the study from r²SCAN's energies, in HSE06's gap of 5.7 eV, has (+1/−1) at 4.00 eV; (−1/−3) at 5.37 eV. That puts (+1/−1) 1.71 eV and (−1/−3) 0.34 eV below HSE06's conduction-band bottom. Not all of that study's levels are settled.", "At a charge of +1, it has 1 O at 0.99 Å. At a charge of −1, it has 2 Zr at 2.06 to 2.11 Å and 7 O at 2.15 to 2.47 Å. At a charge of −3, it has 3 Zr at 1.97 to 2.16 Å and 4 O at 2.19 to 2.35 Å, and one O atom has moved 1.2 Å off its site.", "The defect's own relaxation in DD-RSH-CAM gained 0.07 eV at +1, 0.01 eV at 0, 0.03 eV at −1, 0.05 eV at −2 and 0.06 eV at −3.", "From H₂ gas at 1000 K and 1 bar, whatever else that would form, H⁺ costs −2.57 eV with the Fermi level at the valence-band top.", "The following capture's numbers are only for information, and aren't settled, since one of its two states isn't counted as stable. At a charge of −3 the defect can capture a hole from the valence-band top, which frees 5.70 eV. The atoms then move, by 3.5 amu^½ Å in mass-weighted distance, and give 1.13 eV to phonons, so the emission peaks at 4.57 eV. Of that relaxation, 0.36 eV is the correction for the cell's size, mostly for the ions' polarisation beyond it. The motion and its forces are only those within the cell. By the forces that set off that motion, the phonons' mean energy is 52 meV, and so the Huang–Rhys factor is 22. That makes the band 0.57 eV wide at half its height in the cold, and 0.65 eV at 300 K. The two states' parabolas cross 4.6 eV up, which is the classical barrier to capture without light. Any error in DD-RSH-CAM's gap passes into these energies. This capture is at the level (−2/−3), 5.70 eV above the valence-band top and 0.94 eV below the conduction-band bottom. That isn't among the levels above, since the state at a charge of −2 misses being stable by 0.29 eV where it comes nearest. In that state, with one unpaired electron and 63% of the atoms' spin on two Zr, it has 3 Zr at 2.02 to 2.23 Å and 4 O at 2.22 to 2.30 Å, and one O atom has moved 0.8 Å off its site.", "The study stops at a charge of −3, though the defect may have room for more electrons. So a level may be missing where the Fermi level is high."]}, "run_times": ["HSE06 single point, with a search for lower states, in our DFT code (60 atoms): 186 s on 8 vCPUs (AMD EPYC).", "HSE06 relaxation, with a search for lower states, in our DFT code (60 atoms): 112 s on 8 vCPUs (AMD EPYC).", "HSE06 band edges of the host in our DFT code (6 atoms): 7 s on 16 vCPUs (AMD EPYC).", "HSE06 relaxation of the host's own cell in our DFT code (6 atoms): 18 s on 8 vCPUs (AMD EPYC).", "HSE06 band edges of the host in our DFT code (6 atoms): 16 s on 8 vCPUs (AMD EPYC).", "HSE06 relaxation, with a search for lower states, in our DFT code, 4 runs (61 atoms): 15 to 19 s each on one H200.", "DD-RSH-CAM single point, with a search for lower states, in our DFT code (60 atoms): 276 s on 8 vCPUs (AMD EPYC).", "DD-RSH-CAM relaxation, with a search for lower states, in our DFT code (60 atoms): 160 s on 8 vCPUs (AMD EPYC).", "DD-RSH-CAM band edges of the host in our DFT code (6 atoms): 8 s on 16 vCPUs (AMD EPYC).", "DD-RSH-CAM relaxation of the host's own cell in our DFT code (6 atoms): 31 s on 8 vCPUs (Intel Xeon).", "DD-RSH-CAM band edges of the host in our DFT code (6 atoms): 13 s on 8 vCPUs (AMD EPYC).", "DD-RSH-CAM relaxation, with a search for lower states, in our DFT code, 4 runs (61 atoms): 21 to 32 s each on one H200.", "HSE06 relaxation, with a search for lower states, in our DFT code, 2 runs (61 atoms): 16 to 20 s each on one H100.", "HSE06 single point of a reference in our DFT code (2 atoms): 5 s on 8 vCPUs (AMD EPYC).", "HSE06 single point, with a search for lower states, in our DFT code (61 atoms): 14 s on one H100.", "DD-RSH-CAM relaxation, with a search for lower states, in our DFT code, 2 runs (61 atoms): 31 to 42 s each on one H100.", "DD-RSH-CAM single point of a reference in our DFT code (2 atoms): 10 s on 8 vCPUs (AMD EPYC).", "DD-RSH-CAM single point, with a search for lower states, in our DFT code (61 atoms): 23 s on one H100.", "r²SCAN single point, with a search for lower states, in our DFT code, 4 runs (60 to 61 atoms): 29 to 94 s each on 8 vCPUs (AMD EPYC, AMD EPYC 9755, Intel Xeon).", "r²SCAN single point of a reference in our DFT code (2 atoms): 4 s on 8 vCPUs (AMD EPYC)."]}